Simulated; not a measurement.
{"formula": "C7H9N2O4P", "space_group": "P-1", "property": "spin–orbit splittings at the band edges", "method": {"name": "r²SCAN with spin–orbit coupling", "program": "dft", "known_error": "In our tests on 11 semiconductors with no atom heavier than tellurium, r²SCAN's split-off energies were typically 5% under the measured ones (in Carrier and Wei, arXiv:cond-mat/0403409), while its gaps are usually too narrow, and its spin splittings have had only one test against measurement (Sakano et al., arXiv:1205.3005)."}, "notes": ["The bands, and so the gap, were made self-consistent with spin–orbit coupling, with no atom moved.", "The crystal has an inversion, which with time reversal keeps every level twofold, so no band's spins are split.", "Coordinates of k are in the reciprocal axes of the conventional cell.", "The remaining notes are on the crystal's structure and ground state.", "In a crystal of molecules, the gap in r²SCAN+rVV10 was typically 35 to 45% narrower than by G₀W₀ in our tests."], "values": {"r²SCAN_gap_without_the_coupling_eV": 3.8, "r²SCAN_gap_with_the_coupling_eV": 3.8, "valence_top_at": "zone-boundary point k = (0.5, −0.5, 0.5)", "conduction_bottom_at": "zone-boundary point k = (0.5, −0.5, 0)", "valence_spin_splitting_meV": 0, "valence_spin_splitting_coefficient_α_eV_Å": 0, "conduction_spin_splitting_meV": 0, "conduction_spin_splitting_coefficient_α_eV_Å": 0}, "structure": {"cell": {"a": 5.999, "b": 9.352, "c": 9.189, "alpha": 118.51, "beta": 93.75, "gamma": 101.93}, "sites": [["C", "2i", 0.0098, 0.191, 0.4018], ["C", "2i", 0.0081, 0.2438, 0.5721], ["C", "2i", 0.1357, 0.6578, 0.3452], ["C", "2i", 0.1307, 0.7594, 0.6836], ["C", "2i", 0.148, 0.0807, 0.3204], ["C", "2i", 0.2771, 0.6114, 0.4316], ["C", "2i", 0.2739, 0.6612, 0.6002], ["H", "2i", -0.0347, 0.8076, 0.8898], ["H", "2i", 0.1188, 0.2055, 0.6367], ["H", "2i", 0.1374, 0.6182, 0.214], ["H", "2i", 0.2186, 0.9461, 0.935], ["H", "2i", 0.2133, 0.7454, 0.8968], ["H", "2i", 0.2738, 0.4742, 0.958], ["H", "2i", 0.3918, 0.5364, 0.3665], ["H", "2i", 0.3824, 0.6264, 0.6699], ["H", "2i", 0.514, 0.1076, 0.7553], ["P", "2i", 0.3826, 0.2683, 0.9709], ["O", "2i", 0.2108, 0.3752, 0.977], ["O", "2i", 0.2787, 0.1553, 0.0381], ["O", "2i", 0.3835, 0.1597, 0.7753], ["O", "2i", 0.373, 0.6234, 0.9358], ["N", "2i", 0.1329, 0.8153, 0.8603], ["N", "2i", 0.2601, 0.9885, 0.2612]], "relaxed_in": "r²SCAN+rVV10", "starting_structure": "a measured one from the Crystallography Open Database"}, "ground_state": {"method": "r²SCAN+rVV10", "program": "dft", "energy_above_hull_meV_per_atom": 194, "magnetic_order": "none"}, "notes_on_the_results": {"notes": ["Without the coupling, the valence edge at the zone-boundary point k = (0.5, −0.5, 0.5) has three levels within 236 meV. With it, the second pair of levels there lies 161 meV lower than the first, and the third 236 meV lower. The closest fit to one threefold level has a split-off energy of under 1 meV. That doesn't count as a value, since unrelated levels can fit so small an energy by chance.", "Without the coupling, the conduction edge isn't a threefold level that lies clear of the other bands, so it gets no split-off energy.", "The remaining notes are on the crystal's structure and ground state.", "Its volume ends 6% smaller than in the measured structure from which it began. The calculation leaves out thermal and zero-point expansion."]}, "run_times": {"this_property": ["r²SCAN single point, 2 runs (46 atoms): 7 s (36 k-points) and 9 s (96 k-points) on 16 vCPUs (AMD EPYC).", "r²SCAN single point with band energies, 3 runs (46 atoms, 36 k-points): from 13 s (bands at 45 k-points) to 24 s (bands at 116 k-points) on 16 vCPUs (AMD EPYC), summing to 52 s.", "r²SCAN+SOC single point with band energies (46 atoms, 36 k-points, with a search for the band edges over many further k-points): 32 s on 16 vCPUs (AMD EPYC).", "Together these used 27 vCPU-minutes."]}}